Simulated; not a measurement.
{"formula": "BiSbTe3", "space_group": "P2/m", "property": "point defect", "of": {"defect": "Ta on Bi's site"}, "method": {"name": "r²SCAN+rVV10 supercell at one k-point, searched from several starting structures in PBEsol, corrected for its size, and set against HSE06's band edges, with the energies of the states that are stable or nearly so from a larger supercell of 100 atoms", "program": "VASP 6.6.1, with our DFT code for the band edges and the permittivity, and pydefect 0.10.1 for the correction", "known_error": "Twenty-nine levels of Ti to Cu, nearly all in tetrahedral semiconductors, were 0.2 eV from measured ones on average, but both in gaps of over 3.5 eV were 0.8 too high; formation energies were 0.5 eV off for Schottky and Frenkel pairs, nearly all in halides, and a like calculation of neutral oxygen vacancies was 0.8 eV off; those tests had no larger supercell and no 4d or 5d guest. This method failed a later check on impurities in Ge, which was that check's only host with a gap under 1 eV. It missed 7 of 21 measured levels, and we allowed at most a fifth. With each missed one put at a band edge, it was off by 24% of the gap on average, and a guess of mid-gap by 23%. That leaves out 9 more, which it hadn't settled or hadn't been run for."}, "notes": ["Spin–orbit coupling is left out, though it is strong in the 5d shell of Ta, so any level or spin that involves that shell is less sure.", "The remaining notes are on the crystal's structure and ground state.", "The ground state's two gaps alone don't show whether spin–orbit coupling has inverted the bands.", "Without spin–orbit coupling, the gap in r²SCAN+rVV10 of a compound of Pb, Bi or Po can be far wider than the real one, as it is in PbTe and Bi₂Te₃.", "With spin–orbit coupling a gap in r²SCAN+rVV10 is usually too narrow, unless the bands are inverted, so it needn't be nearer the real one than the gap without."], "caution": "Some of these results are doubtful; see the notes after them.", "values": {"host_band_gap_eV": 0.63, "stable_charges": [2, 1, 0], "further_charges_may_be_stable": true, "transition_levels": [{"charges": "+2/+1", "above_valence_band_eV": 0.37, "below_conduction_band_eV": 0.27}, {"charges": "+1/0", "above_valence_band_eV": 0.51, "below_conduction_band_eV": 0.12}], "formation_energy_with_fermi_level_at_valence_band_top_eV": {"+2": 0.49, "+1": 0.86, "0": 1.37}, "formation_energy_with_fermi_level_in_mid_gap_eV": 1.12, "growth_for_these_energies": {"favours_the_defect": "most", "chemical_potentials_from_elements_at_0_K_eV": {"Ta": -0.84, "Bi": -0.34}, "in_equilibrium_with": ["elemental Sb", "solid Bi₂Te₃ from the Materials Project", "solid BiSb₃Te₆ from the Materials Project", "solid TaTe₂ from the Materials Project"]}, "unpaired_electrons": {"+2": 0, "+1": 1, "0": 2}, "capture_of_a_carrier": {"charge_before": 1, "captures": "hole", "zero_phonon_line_eV": 0.37, "relaxation_energy_eV": 0.11, "mean_phonon_energy_meV": null, "huang_rhys_factor": null, "classical_barrier_to_nonradiative_capture_eV": null, "emission_peak_if_radiative_eV": 0.26, "emission_width_at_300_K_eV": 0.18}}, "structure": {"cell": {"a": 7.521, "b": 4.338, "c": 10.715, "beta": 103.49}, "sites": [["Bi", "2m", 0.3964, 0, 0.1946], ["Sb", "2n", 0.1015, 0.5, 0.8087], ["Te", "1a", 0, 0, 0], ["Te", "1e", 0.5, 0.5, 0], ["Te", "2m", 0.207, 0, 0.6467], ["Te", "2n", 0.2762, 0.5, 0.3593]], "relaxed_in": "r²SCAN+rVV10", "starting_structure": "an ordered model of a disordered alloy, made by putting other elements into a structure from the Materials Project or the Crystallography Open Database and relaxing it with the learned potential PET-OMat"}, "ground_state": {"method": "r²SCAN+rVV10", "program": "our DFT code", "energy_above_hull_meV_per_atom": 0, "magnetic_order": "none"}, "notes_on_the_results": {"notes": ["Charges from +2 to 0 were calculated, in a supercell of 50 atoms whose images lie 11.5 Å apart. There, at one mean-value k-point, away from Γ, VASP relaxed 17 defect structures with PBEsol, and then, with r²SCAN+rVV10, the best at each charge that the defect held. A relaxation stops, often at its first step in the second functional, once it is predicted to gain under 4 meV more in the first or 8 meV in the second, and that gain is counted. One that runs out of steps may have up to 50 meV left. The size correction (after Kumagai and Oba) uses a static permittivity of 23 to 154 by axis, from our DFT code's perturbation theory with r²SCAN. That functional gives this crystal a direct gap of only 0.49 eV, so the permittivity is a rough one, from a coarse k-mesh that avoids the points of high symmetry.", "Aligned by the mean electrostatic potential, HSE06's valence-band top lies 0.14 eV below r²SCAN+rVV10's, and its conduction-band bottom 0.04 eV above r²SCAN+rVV10's, whose gap is 0.46 eV with the supercell's settings. These values leave out spin–orbit coupling, which narrows the ground state's gap by 0.37 eV. Unless it is said below, a deep level stays put while those edges move, so its depth changes by that edge's shift.", "With r²SCAN+rVV10, VASP also relaxed the states that are stable or nearly so in a larger supercell, of 100 atoms whose images lie 15.1 Å apart, and corrected them likewise. That changed their energies by +0.27 eV at +2, +0.19 eV at +1 and +0.11 eV at 0. The results include those changes, while the structures, the relaxation that follows a capture and any other state's energy are the first cell's. Counting from the valence-band top, the first cell alone gave (+2/+1) at 0.45 eV; (+1/0) at 0.59 eV. A still larger cell might move the formation energy by up to as much again, either way.", "At a charge of +2, it has 6 Te at 2.79 to 2.88 Å, where Bi had 6 Te at 3.06 to 3.23 Å. At a charge of +1, with one unpaired electron and 65% of the atoms' spin on one Ta, it has 6 Te at 2.79 to 2.89 Å, where Bi had 6 Te at 3.06 to 3.23 Å. At a charge of 0, with two unpaired electrons and 60% of the atoms' spin on one Ta, it has 6 Te at 2.81 to 2.95 Å, where Bi had 6 Te at 3.06 to 3.23 Å.", "At a charge of +1 the defect can capture a hole from the valence-band top, which frees 0.37 eV. The atoms then move, by 1.6 amu^½ Å in mass-weighted distance, and give 0.11 eV to phonons, so the emission peaks at 0.26 eV. Of that relaxation, 0.07 eV is the correction for the cell's size, mostly for the ions' polarisation beyond it. The motion and its forces are only those within the cell. They relax too little within the cell for the phonons' energy to be told from noise, but by a classical estimate the band is 0.18 eV wide at half its height at 300 K. As it came, that energy is 15 meV, for a Huang–Rhys factor of 7.1, which is only for information. The two states' parabolas cross 0.16 eV up, which is the classical barrier to capture without light. Any error in HSE06's gap passes into these energies. This isn't the light of a transition within Ta's own d or f shells, which wasn't calculated. With so little relaxation the barrier can't be told from noise either. In our tests in GaN, this method's emission peaks were 0.15 to 0.9 eV too low.", "Where Ta has a partly filled d or f shell, its levels are less sure, since r²SCAN misplaces such a shell. No run was made at a negative charge, since the search stops where PBEsol shows no level of the defect's own for more electrons, so such a state isn't ruled out.", "The charge +1 is stable by only 0.07 eV, which is within this method's error, so it may not be stable at all. Each charge's spin was chosen at a k-point that splits degenerate levels, and in PBEsol unless another came close there, so a higher one may be the true one. Only the nearest neighbours are listed, so longer bonds may be left out.", "The functionals r²SCAN+rVV10, HSE06 and DD-RSH-CAM agree that this defect can turn positive (a donor level), and that it is stable at a charge of +2, +1 and 0. A level counts here however deep it is, and needn't dope the crystal. Further charges may be stable in each. Of the levels that can be compared, (+1/0) differs most: r²SCAN+rVV10, HSE06 and DD-RSH-CAM put it 81%, 86% and 86% of the way up their gaps, and differ by 5% of the gap. These results aren't independent: each hybrid starts from r²SCAN+rVV10's structures and spins and tries no other charge, and r²SCAN+rVV10 takes HSE06's band edges."]}, "run_times": {"this_property": ["Our DFT code, r²SCAN single point, 2 runs (10 atoms): 9 s (30 k-points) and 19 s (120 k-points) on 4 vCPUs (AMD EPYC).", "Our DFT code, r²SCAN single point with band energies (10 atoms, 72 k-points, bands at 124 k-points): 15 s on 16 vCPUs (AMD EPYC).", "Our DFT code, r²SCAN single point with band energies, 3 runs (10 atoms): from 14 s (70 k-points, bands at 4 k-points) to 20 s (72 k-points, bands at 33 k-points) on 4 vCPUs (AMD EPYC), summing to 49 s.", "Our DFT code, HSE06 single point with band energies (10 atoms, 50 k-points, bands at 7 k-points): 4.8 min on 16 vCPUs (AMD EPYC).", "Our DFT code, r²SCAN DFPT permittivity and Born charges with their ground state (10 atoms, 30 k-points): 2.0 min on 16 vCPUs (AMD EPYC).", "Our DFT code, r²SCAN DFPT Γ-point phonons with their ground state (10 atoms, 30 k-points): 6.3 min on 16 vCPUs (AMD EPYC).", "pydefect, finite-size charge corrections, 12 runs: 2 to 5 s each on 4 vCPUs (AMD EPYC), summing to 35 s.", "Its runs, timed or not, include those on the perfect crystal, and any on an element, but not those behind its hull of competing phases."]}}